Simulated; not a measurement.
{"formula": "C26H22Cu3N8O10", "space_group": "P-1", "property": "band gap and magnetic moments under pressure", "method": {"name": "r²SCAN+rVV10, from cells of slightly less and more volume with the shape and atoms relaxed, at 0 K", "program": "dft", "known_error": "In our tests of r²SCAN on nine mostly stiff crystals without moments, the gap's dE/d ln V was on average 1.0 eV from the measured one and its dE/dP 7 meV per GPa, though a soft crystal's error per GPa can be many times that, and those tests say nothing of a magnet's slopes."}, "notes": ["The remaining notes are on the crystal's structure and ground state.", "r²SCAN binds monovalent Cu in oxides too weakly against divalent Cu and the metal, by about 0.1 eV for each Cu atom in our test against measurement. So it makes Cu₂O unstable against CuO and Cu, though the real one is stable.", "Without a U, the gap in r²SCAN+rVV10 of a compound with moments on an open d shell can be several times too narrow.", "r²SCAN+rVV10 can choose the wrong magnetic order, or give one to a crystal that really has none."], "caution": "Some of these results are doubtful; see the notes after them.", "values": {"gap_slope_with_pressure_meV_per_GPa": -23.3, "gap_slope_with_log_volume_eV": 0.5, "least_direct_gap_slope_with_log_volume_eV": 0.48, "log_moment_slope_with_log_volume": null, "hydrostatic_bulk_modulus_GPa": 21.7}, "structure": {"cell": {"a": 7.758, "b": 9.611, "c": 10.198, "alpha": 107.8, "beta": 110.1, "gamma": 95.16}, "sites": [["Cu", "1a", 0, 0, 0], ["Cu", "2i", 0.1038, 0.7423, 0.3485], ["C", "2i", 0.0227, 0.3599, 0.4523], ["C", "2i", 0.0842, 0.4662, 0.4037], ["C", "2i", 0.1273, 0.4249, 0.9708], ["C", "2i", 0.168, 0.5301, 0.1103], ["C", "2i", 0.186, 0.0955, 0.7552], ["C", "2i", 0.2858, 0.8139, 0.0244], ["C", "2i", 0.3189, 0.2135, 0.1986], ["C", "2i", 0.3348, 0.0406, 0.4619], ["C", "2i", 0.3833, 0.0688, 0.1587], ["C", "2i", 0.3875, 0.0825, 0.82], ["C", "2i", 0.4309, 0.9415, 0.7854], ["C", "2i", 0.4672, 0.793, 0.0836], ["C", "2i", 0.502, 0.1451, 0.5278], ["O", "2i", 0.0656, 0.0106, 0.7665], ["O", "2i", 0.1421, 0.2026, 0.1322], ["O", "2i", 0.1565, 0.1928, 0.6936], ["O", "2i", 0.3751, 0.4906, 0.8073], ["O", "2i", 0.4332, 0.3302, 0.2908], ["N", "2i", 0.0411, 0.6062, 0.1409], ["N", "2i", 0.0612, 0.6075, 0.4499], ["N", "2i", 0.2449, 0.9484, 0.0642], ["N", "2i", 0.33, 0.8936, 0.4332], ["H", "2i", 0.0381, 0.2455, 0.4105], ["H", "2i", 0.1524, 0.4362, 0.3256], ["H", "2i", 0.1695, 0.7219, 0.9438], ["H", "2i", 0.2316, 0.3658, 0.948], ["H", "2i", 0.2002, 0.0713, 0.4283], ["H", "2i", 0.3056, 0.5533, 0.1984], ["H", "2i", 0.3089, 0.3883, 0.7436], ["H", "2i", 0.3235, 0.8408, 0.7128], ["H", "2i", 0.4163, 0.5381, 0.7485], ["H", "2i", 0.4914, 0.6805, 0.0519], ["H", "2i", 0.5024, 0.2625, 0.5467]], "relaxed_in": "r²SCAN+rVV10", "starting_structure": "a measured one from the Crystallography Open Database"}, "ground_state": {"method": "r²SCAN+rVV10", "program": "dft", "energy_above_hull_meV_per_atom": 229, "band_gap_eV": 1.27, "magnetic_order": "ferromagnetic", "kind_of_order_is_decided_in_this_method": false}, "notes_on_the_results": {"notes": ["With 2% less and more volume (steps of 0.02 in ln V), and the shape and atoms relaxed, in the same magnetic order, the pressure changes by +0.45 and −0.42 GPa, which is a bulk modulus of 21.7 GPa. Each 1% of volume changes a by −0.08%, b by 0.23% and c by 0.75%, and the angles too.", "The r²SCAN+rVV10 gap changes by −11 meV when squeezed and by +10 meV when stretched, so dE/d ln V is 0.50 eV and dE/dP is −23.3 meV per GPa.", "The least direct gap changes by −10 meV when squeezed and by +10 meV when stretched, so its dE/d ln V is 0.48 eV and its dE/dP is −22.2 meV per GPa.", "The moments are too weak for a slope, at 0.017 μB per atom. From the squeezed cell to the stretched one, the integral of the spin density's size is 0.017, 0.017 and 0.017 μB per atom.", "A slope of under 1 eV in the volume is within the method's error, so even its sign is unsure.", "The remaining notes are on the crystal's structure and ground state.", "Its volume ends 6% smaller than in the measured structure from which it began.", "The magnetic order is undecided, since the lowest states are too close to rank with confidence. The spins lie 7.8 Å or more apart and hardly couple, so they would be paramagnetic at all but the lowest temperatures."]}, "run_times": {"this_property": ["r²SCAN+rVV10 relaxation in a fixed cell, 11 runs (69 atoms, 80 k-points, spin-polarised): from 60 s (1 step) to 11 min (10 steps) on 16 vCPUs, summing to 66 min.", "r²SCAN+rVV10 single point with band energies, 3 runs (69 atoms, 80 k-points, spin-polarised): from 2.6 min (bands at 64 k-points) to 3.0 min (bands at 65 k-points) on 16 vCPUs (Intel Xeon), summing to 8.4 min.", "Together these used 20 vCPU-hours."]}}